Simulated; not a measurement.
{"formula": "Na2ScPuS4", "space_group": "P2/m", "property": "Bader charges", "method": {"name": "r²SCAN, with Bader's analysis of the density", "program": "our DFT code", "known_error": "In our tests on over 100 crystals, our DFT code's and VASP's mean charges of an element differed by 0.01 e in the median, and by about 0.3 e at most, in perchlorates, where our DFT code's match a calculation with all the electrons."}, "notes": ["A Bader charge is not an oxidation state: in a salt it's usually smaller, and in an alloy it also counts how the atoms share the space.", "Our own script averages the atoms' charges, and gives any maximum of the density on a bond between two like atoms of a non-metal or metalloid to those atoms.", "The values leave out spin–orbit coupling.", "The remaining notes are on the crystal's structure and ground state.", "A partly filled 5f shell has several states in r²SCAN, and a calculation can end in one that is up to 0.1 eV per atom above the lowest, with another gap and another ranking of the magnetic orders.", "r²SCAN puts the filled 5f levels of plutonium too high and the empty ones too low, so the real gap may be much wider than r²SCAN's.", "With spin–orbit coupling a gap in r²SCAN is usually too narrow, so it needn't be nearer the real one than the gap without.", "r²SCAN can choose the wrong magnetic order, or give one to a crystal that really has none."], "caution": "The crystal's structure or ground state is in some doubt; see the notes after the results.", "values": {"mean_charges_e": {"Na": 0.87, "Sc": 1.89, "Pu": 1.81, "S": -1.36}, "mean_basin_volumes_Å3": {"Na": 9.3, "Sc": 10.5, "Pu": 19.9, "S": 31.8}}, "structure": {"cell": {"a": 6.84, "b": 3.914, "c": 6.952, "beta": 108.86}, "sites": [["Na", "1a", 0, 0, 0], ["Na", "1e", 0.5, 0.5, 0], ["Sc", "1f", 0, 0.5, 0.5], ["Pu", "1g", 0.5, 0, 0.5], ["S", "2m", 0.2253, 0, 0.7199], ["S", "2n", 0.2395, 0.5, 0.2727]], "relaxed_in": "r²SCAN", "starting_structure": "a calculated one from the Alexandria database"}, "ground_state": {"method": "r²SCAN", "program": "our DFT code", "energy_above_hull_meV_per_atom": 22, "magnetic_order": "antiferromagnetic"}, "notes_on_the_results": {"notes": ["The remaining notes are on the crystal's structure and ground state.", "The ground state's moments on plutonium are the spins alone, without the orbital moments that spin–orbit coupling brings. The real moments on plutonium, and their order, may be quite different, or they may vanish."]}, "run_times": {"this_property": ["Our DFT code, r²SCAN single point with Bader charges (16 atoms, 120 k-points, spin-polarised): 51 s on 16 vCPUs (Intel Xeon)."]}}